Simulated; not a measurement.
{"formula": "C8H14S4", "space_group": "P-1", "property": "orbital make-up of the electronic states", "method": {"name": "r²SCAN+rVV10, with Löwdin's projections of the states", "program": "our DFT code", "known_error": "In our tests on 61 crystals, our DFT code and VASP agreed within 0.05 eV on a centre and 1 point on a share nine times in ten, but another choice of orbitals often changes a share by 10 to 60% of itself, and typically moves a centre by 0.1 eV, or by 0.3 for an early metal's d and 0.7 for a metal's p."}, "notes": ["Our DFT code projects the states on free atoms' orbitals, made orthogonal by Löwdin's method, and our own script averages over energy, so counts and shares are approximate.", "A shell's centre is the mean energy of the middle 80% of its filled states, over all its element's atoms, and its marks are the means around their 10% and 90% points. Its count includes its share of the bonds, so a formally empty shell has one too.", "Energies are from the valence-band top, and states are counted down to −12 eV, or −17 for C 2p and S 3p. A shell may have gaps between its marks, so its centre is a mean and needn't be a level. Weight in a distant band can pull a mark far out, and the centre too.", "The shares of the highest filled and the lowest empty state are means over any states that are degenerate with them. Those within 0.3 eV can differ, since a flatter band nearby can outweigh that state.", "The rest of the states lies in shells that aren't named, such as most elements' outer s, or in no orbital, as between the atoms.", "The remaining notes are on the crystal's structure and ground state.", "In a crystal of molecules, the gap in r²SCAN+rVV10 was typically 35 to 45% narrower than by G₀W₀ in our tests."], "values": {"filled_shells": {"C 2p": {"electrons_per_atom": 3.2, "centre_eV": null, "lower_mark_eV": null, "upper_mark_eV": -3.1}, "H 1s": {"electrons_per_atom": 0.7, "centre_eV": -5.39, "lower_mark_eV": -9.2, "upper_mark_eV": -2.8}, "S 3p": {"electrons_per_atom": 4.2, "centre_eV": -2.48, "lower_mark_eV": -7.8, "upper_mark_eV": -0.2}}, "shares_within_0.3_eV_of_the_valence_band_top_percent": {"S 3p": 86, "C 2p": 6, "H 1s": 5, "the rest": 3}, "shares_within_0.3_eV_of_the_conduction_band_bottom_percent": {"S 3p": 41, "C 2p": 23, "H 1s": 7, "the rest": 28}, "shares_of_the_highest_filled_state_percent": {"S 3p": 87, "C 2p": 6, "H 1s": 4, "the rest": 3}, "shares_of_the_lowest_empty_state_percent": {"S 3p": 40, "C 2p": 23, "H 1s": 8, "the rest": 30}}, "structure": {"cell": {"a": 6.314, "b": 7.192, "c": 12.252, "alpha": 101.05, "beta": 97.53, "gamma": 104.74}, "sites": [["C", "2i", 0.0679, 0.4929, 0.322], ["C", "2i", 0.0528, 0.8829, 0.709], ["C", "2i", 0.0593, 0.703, 0.7617], ["C", "2i", 0.185, 0.1182, 0.3353], ["C", "2i", 0.1804, 0.7728, 0.9944], ["C", "2i", 0.3276, 0.6579, 0.943], ["C", "2i", 0.3585, 0.1372, 0.6266], ["C", "2i", 0.4313, 0.2014, 0.754], ["H", "2i", 0.0426, 0.6157, 0.2868], ["H", "2i", -0.0074, 0.4974, 0.5981], ["H", "2i", 0.1271, 0.7226, 0.0678], ["H", "2i", 0.1797, -0.0067, 0.3742], ["H", "2i", 0.2465, 0.5083, 0.3396], ["H", "2i", 0.2749, 0.2538, 0.3987], ["H", "2i", 0.2626, 0.9317, 0.0184], ["H", "2i", 0.2772, 0.106, 0.2662], ["H", "2i", 0.2483, 0.2186, 0.5957], ["H", "2i", 0.2576, 0.4993, 0.9348], ["H", "2i", 0.4401, 0.8637, 0.2165], ["H", "2i", 0.4968, 0.7075, 0.9931], ["H", "2i", 0.4904, 0.3625, 0.783], ["H", "2i", 0.5003, 0.1547, 0.5829], ["S", "2i", 0.0702, 0.2817, 0.111], ["S", "2i", 0.1868, 0.1194, 0.8137], ["S", "2i", 0.2127, 0.8754, 0.5926], ["S", "2i", 0.3525, 0.7111, 0.8061]], "relaxed_in": "r²SCAN+rVV10", "starting_structure": "a measured one from the Crystallography Open Database"}, "ground_state": {"method": "r²SCAN+rVV10", "program": "our DFT code", "energy_above_hull_meV_per_atom": 91, "magnetic_order": "none"}, "notes_on_the_results": {"notes": ["Part of C 2p lies far down, among the s bands, which pull its lower mark down to −11.3 eV, and can pull its centre too, which comes out at −5.75 eV, so neither is given as a value.", "The remaining notes are on the crystal's structure and ground state.", "Its volume ends 6% smaller than in the measured structure from which it began. The calculation leaves out thermal and zero-point expansion."]}, "run_times": {"this_property": ["Our DFT code, r²SCAN+rVV10 single point with density of states (52 atoms, 60 k-points, 400-point k-mesh for the density of states): 70 s on 16 vCPUs (AMD EPYC)."]}}